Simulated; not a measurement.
{"material": "β-In₀.₂₅Ga₁.₇₅O₃/β-Ga₂O₃ on β-In₀.₂₅Ga₁.₇₅O₃(001)", "family": "junctions of β-Ga₂O₃'s alloys", "design": {"substrate": "beta-In0.25Ga1.75O3", "face": "001", "first": "beta-In0.25Ga1.75O3", "second": "beta-Ga2O3"}, "junction": "β-In₀.₂₅Ga₁.₇₅O₃/β-Ga₂O₃ on β-In₀.₂₅Ga₁.₇₅O₃(001)", "structure": "β-gallia", "substrate": "β-In₀.₂₅Ga₁.₇₅O₃", "face": "(001)", "method": {"program": "dft", "version": "0.2.0 for most permittivities and relaxations of superlattices", "settings": "PAW at 520 eV. Each layer is relaxed in r²SCAN as a strained bulk crystal. Its band edges are those of a dielectric-dependent hybrid, which is PBE0 with its share of exact exchange set once to the inverse of the layer's electronic permittivity in r²SCAN. r²SCAN adds the shifts from a finer k-mesh and from spin–orbit coupling. The potentials at the atoms of an r²SCAN superlattice line up the two layers, whose middles are held while the interfaces relax, and the barriers are the mean of its two interfaces'."}, "check_against_measurements": {"summary": "The barrier for electrons was compared with 10 measured junctions of β-(Al,Ga)₂O₃ on β-Ga₂O₃ (Bhuiyan et al., 2020, 2021 and 2023; Wakabayashi et al., 2018), each a valence offset from photoemission plus measured gaps, with up to 52% Al, which was rounded to eighths. Its mean error was 0.07 eV in a value and 0.12 eV in a change between two junctions, but nine of the ten come from one laboratory and are uncertain by 0.15 to 0.2 eV, and four are on (100), which isn't offered here since its calculated value depends by up to 0.2 eV on where the alloy's cell is cut. The barrier for holes, on which the type of alignment rests, failed its check, and the face's effect, alloys with In or more Al, other substrates and the gaps are unchecked.", "properties": {"barrier for electrons": {"bar": "met", "least_change_taken_as_resolved": "0.2 eV"}}, "failed": {"barrier for holes": "an error in a change of 0.133 eV, against a bar of 0.06 and 0.125 for predicting no change"}}, "warnings": "An alloy is one small ordered cell, the interfaces are undoped, and the atoms don't vibrate. Whether a layer could be grown, or would relax its strain, separate or take another structure, is untested.", "definitions": "The barrier for electrons is the second layer's conduction edge less the first's, and that for holes is the first's valence edge less the second's. Of the four methods, the last is the result, and the only one that the check against measurements speaks of. The substrate only sets the lattice in the plane. Strain is positive under tension, against a lattice that in an alloy is interpolated linearly between calculated ones.", "barriers_from_the_first_layer_into_the_second_eV": {"r²SCAN": {"electrons": 0.09, "holes": -0.055}, "HSE06": {"electrons": 0.102, "holes": -0.052}, "dielectric-dependent hybrid": {"electrons": 0.106, "holes": -0.045}, "that hybrid with spin–orbit coupling": {"electrons": 0.106, "holes": -0.046}}, "calculated_alignment": "between straddling and staggered, as one barrier is under 0.1 eV", "layers": [{"material": "β-In₀.₂₅Ga₁.₇₅O₃", "is_an_ordered_model_of_an_alloy": true, "strains_along_the_cell_vectors_in_the_plane_percent": [0.0, 0.0], "principal_strains_in_the_plane_percent": [-0.0, 0.0], "strain_along_the_growth_percent": 0.16, "mean_bonds_A": {"In–O": 2.142, "Ga–O": 2.012, "Ga–O in tetrahedra": 1.848}, "electronic_permittivity_r2scan": 3.82, "share_of_exact_exchange": 0.262, "orbitals_of_the_edges_r2scan": {"valence": {"O 2p": 0.982, "Ga 4p": 0.007, "Ga 3d": 0.006}, "conduction": {"O 2s": 0.308, "O 2p": 0.014, "In 5s": 0.106, "Ga 4s": 0.56, "Ga 4p": 0.011}}, "gap_eV": {"r²SCAN": 2.775, "HSE06": 3.904, "dielectric-dependent hybrid": 4.738, "that hybrid with spin–orbit coupling": 4.739}, "structure_before_relaxing_A": {"symbols": ["O", "O", "O", "O", "O", "O", "O", "O", "O", "O", "O", "O", "In", "Ga", "Ga", "Ga", "Ga", "Ga", "Ga", "Ga"], "cell": [[12.436, 0.0, 0.0], [0.0, 3.086, 0.0], [-1.350711, 0.0, 5.703236]], "positions": [[1.903362, 0.0, 0.627356], [8.121362, 1.543, 0.627356], [5.821123, 0.0, 1.465732], [12.039123, 1.543, 1.465732], [9.694311, 0.0, 2.492314], [3.476311, 1.543, 2.492314], [1.390978, 0.0, 3.210922], [7.608978, 1.543, 3.210922], [5.264166, 0.0, 4.237504], [-0.953834, 1.543, 4.237504], [9.181928, 0.0, 5.07588], [2.963928, 1.543, 5.07588], [7.783637, 0.0, 1.790816], [1.565637, 1.543, 1.790816], [3.301653, 0.0, 3.91242], [9.519653, 1.543, 3.91242], [11.039864, 0.0, 1.169163], [4.821864, 1.543, 1.169163], [0.045425, 0.0, 4.534073], [6.263425, 1.543, 4.534073]]}, "structure_after_relaxing_A": {"symbols": ["O", "O", "O", "O", "O", "O", "O", "O", "O", "O", "O", "O", "In", "Ga", "Ga", "Ga", "Ga", "Ga", "Ga", "Ga"], "cell": [[12.436, 0.0, 0.0], [0.0, 3.086, 0.0], [-1.35245, 0.0, 5.712294]], "positions": [[1.896034, 0.0, 0.640287], [8.156104, 1.543, 0.475237], [5.652708, 0.0, 1.379958], [12.076801, 1.543, 1.493839], [9.810449, 0.0, 2.583323], [3.416493, 1.543, 2.471235], [1.381784, 0.0, 3.21877], [7.651691, 1.543, 3.340353], [5.212701, 0.0, 4.175738], [-0.896458, 1.543, 4.297273], [9.311364, 0.0, 5.150811], [2.941379, 1.543, 5.020524], [7.748036, 0.0, 1.809482], [1.537883, 1.543, 1.804517], [3.275783, 0.0, 3.871332], [9.61594, 1.543, 4.005227], [11.103039, 0.0, 1.229887], [4.683987, 1.543, 1.100602], [0.075279, 0.0, 4.566575], [6.184502, 1.543, 4.487974]]}}, {"material": "β-Ga₂O₃", "is_an_ordered_model_of_an_alloy": false, "strains_along_the_cell_vectors_in_the_plane_percent": [1.49, 1.55], "principal_strains_in_the_plane_percent": [1.49, 1.55], "strain_along_the_growth_percent": -0.89, "mean_bonds_A": {"Ga–O": 2.012, "Ga–O in tetrahedra": 1.853}, "electronic_permittivity_r2scan": 3.81, "share_of_exact_exchange": 0.263, "orbitals_of_the_edges_r2scan": {"valence": {"O 2p": 0.986, "Ga 3d": 0.011}, "conduction": {"O 2s": 0.313, "O 2p": 0.01, "Ga 4s": 0.669, "Ga 4p": 0.008}}, "gap_eV": {"r²SCAN": 2.81, "HSE06": 3.954, "dielectric-dependent hybrid": 4.799, "that hybrid with spin–orbit coupling": 4.8}, "structure_before_relaxing_A": {"symbols": ["O", "O", "O", "O", "O", "O", "O", "O", "O", "O", "O", "O", "Ga", "Ga", "Ga", "Ga", "Ga", "Ga", "Ga", "Ga"], "cell": [[12.436, 0.0, 0.0], [0.0, 3.086, 0.0], [-1.374165, 0.0, 5.590384]], "positions": [[1.900782, 0.0, 0.614942], [8.118782, 1.543, 0.614942], [5.815096, 0.0, 1.436729], [12.033096, 1.543, 1.436729], [9.684062, 0.0, 2.442998], [3.466062, 1.543, 2.442998], [1.377773, 0.0, 3.147386], [7.595773, 1.543, 3.147386], [5.24674, 0.0, 4.153655], [-0.97126, 1.543, 4.153655], [9.161054, 0.0, 4.975442], [2.943054, 1.543, 4.975442], [7.776272, 0.0, 1.75538], [1.558272, 1.543, 1.75538], [3.285563, 0.0, 3.835003], [9.503563, 1.543, 3.835003], [11.035056, 0.0, 1.146029], [4.817056, 1.543, 1.146029], [0.026779, 0.0, 4.444355], [6.244779, 1.543, 4.444355]]}, "structure_after_relaxing_A": {"symbols": ["O", "O", "O", "O", "O", "O", "O", "O", "O", "O", "O", "O", "Ga", "Ga", "Ga", "Ga", "Ga", "Ga", "Ga", "Ga"], "cell": [[12.436, 0.0, 0.0], [0.0, 3.086, 0.0], [-1.399136, 0.0, 5.590891]], "positions": [[1.851373, -0.0, 0.605375], [8.069373, 1.543, 0.605375], [5.818089, -0.0, 1.445377], [12.036089, 1.543, 1.445377], [9.661479, -0.0, 2.427606], [3.443479, 1.543, 2.427606], [1.375385, -0.0, 3.163286], [7.593385, 1.543, 3.163286], [5.218775, -0.0, 4.145514], [-0.999225, 1.543, 4.145514], [9.185492, -0.0, 4.985517], [2.967492, 1.543, 4.985517], [7.753219, -0.0, 1.751946], [1.535219, 1.543, 1.751946], [3.283645, -0.0, 3.838946], [9.501645, 1.543, 3.838946], [11.052272, -0.0, 1.169798], [4.834272, 1.543, 1.169798], [-0.015408, -0.0, 4.421093], [6.202592, 1.543, 4.421093]]}}], "superlattice": {"thicknesses_A": {"β-Ga₂O₃": 14.0, "β-In₀.₂₅Ga₁.₇₅O₃": 14.3}, "atoms_held": [1, 4, 7, 10, 13, 16, 19, 21, 23, 25, 26, 28, 31, 34, 37, 39, 41, 44, 46, 48, 51, 53, 54, 56, 58, 60, 63, 66, 69, 72, 75, 78, 80, 82, 85, 88, 91, 93, 95, 98], "structure_before_relaxing_A": {"symbols": ["O", "O", "O", "O", "O", "O", "O", "O", "O", "O", "O", "O", "O", "O", "O", "O", "O", "O", "O", "O", "O", "O", "O", "O", "O", "O", "O", "O", "O", "O", "Ga", "Ga", "Ga", "Ga", "Ga", "Ga", "Ga", "Ga", "Ga", "Ga", "Ga", "Ga", "Ga", "Ga", "Ga", "Ga", "Ga", "Ga", "Ga", "Ga", "O", "O", "O", "O", "O", "O", "O", "O", "O", "O", "O", "O", "O", "O", "O", "O", "O", "O", "O", "O", "O", "O", "O", "O", "O", "O", "O", "O", "O", "O", "In", "In", "Ga", "Ga", "Ga", "Ga", "Ga", "Ga", "Ga", "Ga", "Ga", "Ga", "Ga", "Ga", "Ga", "Ga", "Ga", "Ga", "Ga", "Ga"], "cell": [[12.436, 0.0, 0.0], [0.0, 3.086, 0.0], [5.557035, 0.0, 28.257962]], "positions": [[1.851373, 0.0, 0.605375], [12.888237, 0.0, 6.196266], [11.489101, 0.0, 11.787157], [8.069373, 1.543, 0.605375], [6.670237, 1.543, 6.196266], [5.271101, 1.543, 11.787157], [5.818089, 0.0, 1.445377], [4.418953, 0.0, 7.036268], [3.019817, 0.0, 12.627159], [12.036089, 1.543, 1.445377], [10.636953, 1.543, 7.036268], [9.237817, 1.543, 12.627159], [9.661479, 0.0, 2.427606], [8.262343, 0.0, 8.018497], [6.863207, 0.0, 13.609388], [3.443479, 1.543, 2.427606], [2.044343, 1.543, 8.018497], [13.081207, 1.543, 13.609388], [1.375385, 0.0, 3.163286], [12.412249, 0.0, 8.754177], [7.593385, 1.543, 3.163286], [6.194249, 1.543, 8.754177], [5.218775, 0.0, 4.145514], [3.819639, 0.0, 9.736405], [11.436775, 1.543, 4.145514], [10.037639, 1.543, 9.736405], [9.185492, 0.0, 4.985517], [7.786356, 0.0, 10.576408], [2.967492, 1.543, 4.985517], [14.004356, 1.543, 10.576408], [7.753219, 0.0, 1.751946], [6.354083, 0.0, 7.342837], [4.954947, 0.0, 12.933728], [1.535219, 1.543, 1.751946], [12.572083, 1.543, 7.342837], [11.172947, 1.543, 12.933728], [3.283645, 0.0, 3.838946], [1.884509, 0.0, 9.429837], [9.501645, 1.543, 3.838946], [8.102509, 1.543, 9.429837], [11.052272, 0.0, 1.169798], [9.653136, 0.0, 6.760689], [8.254, 0.0, 12.35158], [4.834272, 1.543, 1.169798], [3.435136, 1.543, 6.760689], [14.472, 1.543, 12.35158], [12.420592, 0.0, 4.421093], [11.021456, 0.0, 10.011984], [6.202592, 1.543, 4.421093], [4.803456, 1.543, 10.011984], [10.157969, 0.0, 17.473661], [8.805519, 0.0, 23.185955], [3.982039, 1.543, 17.308611], [15.065589, 1.543, 23.020905], [13.914643, 0.0, 18.213332], [12.562193, 0.0, 23.925626], [7.902736, 1.543, 18.327213], [6.550286, 1.543, 24.039507], [5.636384, 0.0, 19.416697], [16.719934, 0.0, 25.128991], [11.678428, 1.543, 19.304609], [10.325978, 1.543, 25.016903], [10.996169, 0.0, 14.33985], [9.643719, 0.0, 20.052144], [8.291269, 0.0, 25.764438], [4.830076, 1.543, 14.461433], [15.913626, 1.543, 20.173727], [14.561176, 1.543, 25.886021], [14.827086, 0.0, 15.296818], [13.474636, 0.0, 21.009112], [12.122186, 0.0, 26.721406], [8.717927, 1.543, 15.418353], [7.365477, 1.543, 21.130647], [6.013027, 1.543, 26.842941], [6.489749, 0.0, 16.271891], [5.137299, 0.0, 21.984185], [16.220849, 0.0, 27.696479], [12.555764, 1.543, 16.141604], [11.203314, 1.543, 21.853898], [9.850864, 1.543, 27.566192], [16.009971, 0.0, 18.642856], [14.657521, 0.0, 24.35515], [9.799818, 1.543, 18.637891], [8.447368, 1.543, 24.350185], [12.890168, 0.0, 14.992412], [11.537718, 0.0, 20.704706], [10.185268, 0.0, 26.417], [6.794325, 1.543, 15.126307], [5.441875, 1.543, 20.838601], [16.525425, 1.543, 26.550895], [6.928974, 0.0, 18.063261], [5.576524, 0.0, 23.775555], [12.945922, 1.543, 17.933976], [11.593472, 1.543, 23.64627], [9.689664, 0.0, 15.687655], [8.337214, 0.0, 21.399949], [6.984764, 0.0, 27.112243], [3.362887, 1.543, 15.609054], [14.446437, 1.543, 21.321348], [13.093987, 1.543, 27.033642]]}, "structure_after_relaxing_A": {"symbols": ["O", "O", "O", "O", "O", "O", "O", "O", "O", "O", "O", "O", "O", "O", "O", "O", "O", "O", "O", "O", "O", "O", "O", "O", "O", "O", "O", "O", "O", "O", "Ga", "Ga", "Ga", "Ga", "Ga", "Ga", "Ga", "Ga", "Ga", "Ga", "Ga", "Ga", "Ga", "Ga", "Ga", "Ga", "Ga", "Ga", "Ga", "Ga", "O", "O", "O", "O", "O", "O", "O", "O", "O", "O", "O", "O", "O", "O", "O", "O", "O", "O", "O", "O", "O", "O", "O", "O", "O", "O", "O", "O", "O", "O", "In", "In", "Ga", "Ga", "Ga", "Ga", "Ga", "Ga", "Ga", "Ga", "Ga", "Ga", "Ga", "Ga", "Ga", "Ga", "Ga", "Ga", "Ga", "Ga"], "cell": [[12.436, 0.0, 0.0], [0.0, 3.086, 0.0], [5.557035, 0.0, 28.257962]], "positions": [[1.870658, 0.0, 0.601147], [12.888237, 0.0, 6.196266], [11.478762, -0.0, 11.796139], [8.040823, 1.543, 0.603681], [6.670237, 1.543, 6.196266], [5.290839, 1.543, 11.799531], [5.803521, -0.0, 1.413741], [4.418953, 0.0, 7.036268], [3.038601, 0.0, 12.642198], [12.045648, 1.543, 1.452069], [10.636953, 1.543, 7.036268], [9.229629, 1.543, 12.642758], [9.656609, -0.0, 2.420745], [8.262343, 0.0, 8.018497], [6.883095, 0.0, 13.659665], [3.446632, 1.543, 2.419696], [2.044343, 1.543, 8.018497], [13.084646, 1.543, 13.606344], [1.37783, 0.0, 3.162548], [12.412249, 0.0, 8.754177], [7.589696, 1.543, 3.15917], [6.194249, 1.543, 8.754177], [5.221977, -0.0, 4.136144], [3.819639, 0.0, 9.736405], [11.4353, 1.543, 4.142685], [10.037639, 1.543, 9.736405], [9.185492, 0.0, 4.985517], [7.789914, 0.0, 10.584804], [2.967492, 1.543, 4.985517], [14.012871, 1.543, 10.581226], [7.739019, -0.0, 1.755808], [6.354083, 0.0, 7.342837], [4.985701, 0.0, 12.960782], [1.543291, 1.543, 1.748482], [12.572083, 1.543, 7.342837], [11.160169, 1.543, 12.947813], [3.285335, -0.0, 3.83703], [1.884509, 0.0, 9.429837], [9.501534, 1.543, 3.838377], [8.102509, 1.543, 9.429837], [11.062362, 0.0, 1.177457], [9.653136, 0.0, 6.760689], [8.249352, 0.0, 12.369481], [4.815676, 1.543, 1.135145], [3.435136, 1.543, 6.760689], [14.485471, 1.543, 12.357272], [12.420592, 0.0, 4.421093], [11.020428, 0.0, 10.019823], [6.202592, 1.543, 4.421093], [4.806981, 1.543, 10.025218], [10.140846, -0.0, 17.465249], [8.805519, 0.0, 23.185955], [4.00089, 1.543, 17.302915], [15.065589, 1.543, 23.020905], [13.914643, 0.0, 18.213332], [12.557055, -0.0, 23.924311], [7.902736, 1.543, 18.327213], [6.555527, 1.543, 24.048888], [5.636384, 0.0, 19.416697], [16.707417, -0.0, 25.111225], [11.678428, 1.543, 19.304609], [10.335736, 1.543, 25.03097], [11.007491, 0.0, 14.354255], [9.643719, 0.0, 20.052144], [8.311021, 0.0, 25.778683], [4.825397, 1.543, 14.365874], [15.913626, 1.543, 20.173727], [14.548808, 1.543, 25.901548], [14.842275, 0.0, 15.338639], [13.474636, 0.0, 21.009112], [12.157344, 0.0, 26.741487], [8.683154, 1.543, 15.392984], [7.365477, 1.543, 21.130647], [5.991557, 1.543, 26.817049], [6.464373, -0.0, 16.255621], [5.137299, 0.0, 21.984185], [16.177699, -0.0, 27.655697], [12.552751, 1.543, 16.148848], [11.203314, 1.543, 21.853898], [9.921444, 1.543, 27.606453], [16.009971, 0.0, 18.642856], [14.640151, -0.0, 24.357247], [9.799818, 1.543, 18.637891], [8.460002, 1.543, 24.353594], [12.912835, 0.0, 15.011925], [11.537718, 0.0, 20.704706], [10.213439, 0.0, 26.441417], [6.738754, 1.543, 15.093851], [5.441875, 1.543, 20.838601], [16.508234, 1.543, 26.51788], [6.923103, -0.0, 18.049032], [5.576524, 0.0, 23.775555], [12.950536, 1.543, 17.935036], [11.593472, 1.543, 23.64627], [9.665165, -0.0, 15.678756], [8.337214, 0.0, 21.399949], [6.966182, -0.0, 27.07899], [3.40449, 1.543, 15.584586], [14.446437, 1.543, 21.321348], [13.112461, 1.543, 27.098994]]}}, "run_times": ["r²SCAN relaxation of a strained layer in the DFT code, 2 runs (20 atoms): 14 to 28 s each on 16 vCPUs (AMD EPYC).", "r²SCAN bands and permittivity of a strained layer in the DFT code, 2 runs (20 atoms): 82 to 141 s each on 16 vCPUs (AMD EPYC, Intel Xeon).", "r²SCAN, HSE06, dielectric-dependent hybrid and spin–orbit levels of a strained layer in the DFT code, 2 runs (20 atoms): 65 to 140 s each on 16 vCPUs (AMD EPYC, Intel Xeon).", "r²SCAN relaxation of the superlattice (100 atoms): 77 s on 16 vCPUs (AMD EPYC)."]}